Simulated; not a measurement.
{"formula": "ScVO4", "space_group": "I4_1/amd", "property": "orbital make-up of the electronic states", "method": {"name": "r²SCAN, with Löwdin's projections of the states", "program": "our DFT code", "known_error": "In our tests on 61 crystals, our DFT code and VASP agreed within 0.05 eV on a centre and 1 point on a share nine times in ten, but another choice of orbitals often changes a share by 10 to 60% of itself, and typically moves a centre by 0.1 eV, or by 0.3 for an early metal's d and 0.7 for a metal's p."}, "notes": ["Our DFT code projects the states on free atoms' orbitals, made orthogonal by Löwdin's method, and our own script averages over energy, so counts and shares are approximate.", "A shell's centre is the mean energy of the middle 80% of its filled states, over all its element's atoms, and its marks are the means around their 10% and 90% points. Its count includes its share of the bonds, so a formally empty shell has one too.", "What a shell has below the lowest energy that is counted, as in the 2s bands of N, O and F, is left out, so its count can be short.", "Energies are from the valence-band top, and states are counted down to −12 eV. A shell may have gaps between its marks, so its centre is a mean and needn't be a level. Weight in a distant band can pull a mark far out, and the centre too.", "The shares of the highest filled and the lowest empty state are means over any states that are degenerate with them. Those within 0.3 eV can differ, since a flatter band nearby can outweigh that state.", "The rest of the states lies in shells that aren't named, such as most elements' outer s, or in no orbital, as between the atoms. Most metals' empty p shells aren't projected on, so their neighbours' counts and shares take in part of that weight.", "The d shell of Sc is wide enough to take in part of the neighbours' states, so its weight in the filled states can be too high.", "The remaining notes are on the crystal's structure and ground state.", "In our tests on thirteen oxides of pentavalent V, the gap in r²SCAN was from 13% narrower than the measured one to 30% wider, and more often wider."], "values": {"filled_shells": {"Sc 3d": {"electrons_per_atom": 1.1, "centre_eV": -2.73, "lower_mark_eV": -4.1, "upper_mark_eV": -1.0}, "V 3d": {"electrons_per_atom": 2.9, "centre_eV": -3.28, "lower_mark_eV": -4.2, "upper_mark_eV": -1.8}, "O 2p": {"electrons_per_atom": 4.8, "centre_eV": -2.21, "lower_mark_eV": -4.0, "upper_mark_eV": -0.5}}, "shares_within_0.3_eV_of_the_valence_band_top_percent": {"O 2p": 98, "Sc 3d": 1, "the rest": 1}, "shares_within_0.3_eV_of_the_conduction_band_bottom_percent": {"V 3d": 65, "Sc 3d": 23, "O 2p": 11, "the rest": 1}, "shares_of_the_highest_filled_state_percent": {"O 2p": 99, "the rest": 1}, "shares_of_the_lowest_empty_state_percent": {"V 3d": 66, "Sc 3d": 26, "O 2p": 7, "the rest": 1}}, "structure": {"origin_choice": 2, "cell": {"a": 6.78, "c": 6.118}, "sites": [["Sc", "4a", 0, 0.75, 0.125], ["V", "4b", 0, 0.25, 0.375], ["O", "16h", 0, 0.0571, 0.197]], "relaxed_in": "r²SCAN", "starting_structure": "a measured one from the Crystallography Open Database"}, "ground_state": {"method": "r²SCAN", "program": "our DFT code", "energy_above_hull_meV_per_atom": 0, "magnetic_order": "none"}, "run_times": {"this_property": ["Our DFT code, r²SCAN single point with density of states (12 atoms, 6×6×6 k-mesh, 12×12×12 k-mesh for the density of states): 6 s on 16 vCPUs (AMD EPYC)."]}}